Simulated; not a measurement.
{"formula": "In6WO12", "space_group": "R-3", "property": "point defect", "of": {"defect": "W vacancy"}, "method": {"name": "r²SCAN supercell at one k-point, searched from several starting structures in PBEsol, relaxed in VASP, given its energies by single points in our DFT code, corrected for its size, and set against HSE06's band edges, with VASP's changes of energy in a larger supercell of 152 atoms", "program": "VASP 6.6.1 for the supercells' structures, with our DFT code for their energies, our DFT code for the band edges and the permittivity, and pydefect 0.10.1 for the correction", "known_error": "This sort of defect wasn't checked systematically, but donors' levels deeper than 0.1 eV were 0.4 eV from measured ones on average, and anion vacancies' 0.6 eV, and localised holes were up to 0.8 eV too deep; formation energies were 0.5 eV off for Schottky and Frenkel pairs, nearly all in halides, and a like calculation of neutral oxygen vacancies was 0.8 eV off; those tests had no larger supercell. All those tests but the oxygen vacancies' had VASP's energies for the supercells, and not our DFT code's. The cells weren't relaxed again in our DFT code, which would usually change the energies only slightly."}, "notes": ["Charges from +4 to −6 were calculated, in a supercell of 76 atoms whose images lie 9.5 Å apart. There, at one mean-value k-point, away from Γ, VASP relaxed 90 defect structures with PBEsol, and then, with r²SCAN, the best at each charge that the defect held. A relaxation stops, often at its first step in the second functional, once it is predicted to gain under 4 meV more in the first or 8 meV in the second, and that gain is counted. One that runs out of steps may have up to 50 meV left. The size correction (after Kumagai and Oba) uses a static permittivity of 18 to 45 by axis.", "O₂ is taken as no richer than at 1000 K and 1 bar, and all else is at 0 K.", "The remaining notes are on the crystal's structure and ground state.", "The gap in r²SCAN is typically 20 to 30% too narrow, by our tests."], "caution": "Some of these results are doubtful; see the notes after them.", "structure": {"cell": {"a": 9.517, "c": 8.951}, "sites": [["In", "18f", 0.0331, 0.2492, 0.6442], ["W", "3a", 0, 0, 0], ["O", "18f", 0.0167, 0.1766, 0.8813], ["O", "18f", 0.0193, 0.2186, 0.3945]], "relaxed_in": "r²SCAN", "starting_structure": "a measured one from the Crystallography Open Database"}, "values": {"host_band_gap_eV": 3.7, "stable_charges": null, "transition_levels": [{"charges": "+4/+3", "above_valence_band_eV": 1.41, "below_conduction_band_eV": 2.29}, {"charges": "+3/0", "above_valence_band_eV": null, "below_conduction_band_eV": null}, {"charges": "0/-1", "above_valence_band_eV": null, "below_conduction_band_eV": null}, {"charges": "-1/-2", "above_valence_band_eV": null, "below_conduction_band_eV": null}, {"charges": "-2/-3", "above_valence_band_eV": null, "below_conduction_band_eV": null}, {"charges": "-3/-4", "above_valence_band_eV": null, "below_conduction_band_eV": null}, {"charges": "-4/-6", "above_valence_band_eV": null, "below_conduction_band_eV": null}], "formation_energy_with_fermi_level_at_valence_band_top_eV": {"+4": 1.63, "+3": 3.04, "+2": 4.84, "+1": 6.72, "0": null, "-1": 10.14, "-2": 12.53, "-3": null, "-4": null, "-6": null}, "formation_energy_with_fermi_level_in_mid_gap_eV": null, "growth_for_these_energies": {"favours_the_defect": "most", "chemical_potentials_from_elements_at_0_K_eV": {"W": -5.96}, "in_equilibrium_with": ["the phases into which the crystal would decompose, in its place", "O₂ gas at 1000 K and 1 bar", "solid In₂O₃ from the Materials Project", "solid In₂WO₆ (structure by analogy)"]}, "opposite_growth": {"chemical_potentials_from_elements_at_0_K_eV": {"W": -2.18}, "in_equilibrium_with": ["the phases into which the crystal would decompose, in its place", "solid In₂O₃ from the Materials Project", "solid In₂WO₆ (structure by analogy)", "solid W₉O₂₆ (structure by analogy)"], "adds_to_formation_energy_eV": 3.78}, "unpaired_electrons": {"+4": 2, "+3": 1, "0": 0, "-1": 1, "-2": 0, "-3": null, "-4": null, "-6": null}}, "ground_state": {"method": "r²SCAN", "program": "our DFT code", "energy_above_hull_meV_per_atom": 7, "magnetic_order": "none"}, "notes_on_the_results": {"notes": ["Aligned by the mean electrostatic potential, HSE06's valence-band top lies 0.75 eV below r²SCAN's, and its conduction-band bottom 0.24 eV above r²SCAN's, whose gap is 2.71 eV with the supercell's settings. These values leave out spin–orbit coupling, which hardly changes the ground state's gap. Unless it is said below, a deep level stays put while those edges move, so its depth changes by that edge's shift.", "The formation energies and levels are from single points in our DFT code with r²SCAN, at the same k-point, on the structures that VASP relaxed: the perfect cell's and the defect's at charges of +4, +3, +2, +1, 0, −1, −2, −3, −4, −5 and −6, and also as the trapped hole distorts it. The elements' energies are our DFT code's too, as the chemical potentials are. The structures, the spins, the orbitals that decide which states count, the changes in the larger supercell and the relaxation that follows a capture are VASP's. So are r²SCAN's own gap and band edges above.", "With r²SCAN, VASP also relaxed the states that are stable or nearly so in a larger supercell, of 152 atoms whose images lie 12.5 Å apart, and corrected them likewise. That changed their energies by +0.72 eV at +4, +0.54 eV at +3, +0.35 eV at +2, +0.02 eV at +1, −0.15 eV at 0, −0.12 eV at −1, −0.02 eV at −2, +0.28 eV at −3, +0.71 eV at −4, +0.96 eV at −5, +0.93 eV at −5 with the hole trapped and +1.45 eV at −6. The results include those changes, while the structures, the relaxation that follows a capture and any other state's energy are the first cell's. A still larger cell might move (+4/+3), (+3/−1), (−2/−3), (−3/−6) and the formation energy by up to as much again, either way.", "At a charge of −6, its 6 nearest O (at first 1.93 Å away) move about 0.45 Å outwards. At a charge of −3, with one unpaired electron and 93% of the atoms' spin on two O, its 6 nearest O (at first 1.93 Å away) move by up to 0.5 Å outwards and 0.2 Å inwards, and two O have formed a bond of 1.34 Å. At a charge of −2, one O atom nearby moves 1.8 Å, into the empty site, and then has 2 O at 1.43 to 1.47 Å. At a charge of −1, with one unpaired electron and 81% of the atoms' spin on three O, one O atom nearby moves 1.7 Å, and then has 2 O at 1.34 to 1.43 Å. At a charge of +3, with one unpaired electron and 56% of the atoms' spin on two O, one O atom nearby moves 1.4 Å, and then has 2 O at 1.41 Å, while one other O atom moves 1.4 Å, and 6 atoms have between them formed 4 O–O bonds of 1.41 Å.", "At a charge of 0 it or the atoms near it can rearrange, but the best such structure that was found misses being stable by 0.30 eV where it comes nearest: one O atom nearby moves 1.3 Å, and then has 2 O at 1.41 to 1.46 Å, while 2 other O atoms move 0.8 to 1.0 Å, and 4 atoms have between them formed 3 O–O bonds of 1.41 to 1.48 Å.", "These energies put the crystal 7 meV per atom above its competing phases of other formulas, which is within the functional's error, so it is taken as level with them, which narrows the chemical potentials' range or fixes them.", "The energy for the charge of −5 is that of a trapped hole, with its self-interaction taken out.", "The following capture's numbers are only for information, and aren't settled, since the energy of one of its two charges isn't. At a charge of 0 the defect can capture an electron from the conduction-band bottom, which frees 2.23 eV. Its luminescence isn't settled, since with the atoms held the charge of −1 didn't stay on the defect, so these numbers are only for information. The atoms then move, and give 2.80 eV to phonons, which is more than that, so it gives off no light. Of that relaxation, 0.19 eV is the correction for the cell's size, mostly for the ions' polarisation beyond it. The motion and its forces are only those within the cell. By the forces that set off that motion, the phonons' mean energy is 8 meV, and so the Huang–Rhys factor is 351. The two states' parabolas cross 0.03 eV up, which is the classical barrier to capture without light. Any error in HSE06's gap passes into these energies. This capture is at the level (0/−1), 1.47 eV above the valence-band top and 2.23 eV below the conduction-band bottom. That isn't among the levels above, since the state at a charge of 0 misses being stable by 0.30 eV where it comes nearest. In that state, one O atom nearby moves 1.3 Å, and then has 2 O at 1.41 to 1.46 Å, while 2 other O atoms move 0.8 to 1.0 Å, and 4 atoms have between them formed 3 O–O bonds of 1.41 to 1.48 Å.", "At a charge of −4 or above, the vacancy's holes can bond the anions around it in many ways. So further starting structures brought those anions together, or moved one towards the empty site. The most promising new structures, if any, were also relaxed in r²SCAN, and count where it finds them clearly lower. A still lower one isn't ruled out. At a charge of −6 the correction for the cell's size is 2.9 eV. It takes the charge as a point, and hasn't been tested here at so high a charge, so what rests on that state is less sure than usual.", "The closed shell at a charge of 0 came out unstable beside a stable open one, from whose structure it wasn't started. So a lower form or spin of it may have been missed, and its energy and levels aren't settled. The closed shell at a charge of −4 came out unstable beside a stable open one, from whose structure it wasn't started. So a lower form or spin of it may have been missed, and its energy and levels aren't settled. That charge may be the lowest in mid-gap, so the energy there isn't settled. With the Fermi level at the conduction-band bottom, In on W's site and a distant vacancy of In together cost 4.4 eV less by VASP, so there this vacancy may turn into such a pair.", "These numbers aren't settled, and are only for information. In mid-gap the formation energy came out at 8.29 eV.", "The size correction reaches 2.9 eV in the first supercell, so the energy at a charge of −4 and −6 is less sure. Its structure at a charge of +4 and −4 isn't described here, and may differ by bonds that are broken or made. Only the nearest neighbours are listed, so longer bonds may be left out. In such a compound of W, HSE06's gap may be too wide as well as too narrow, and the levels' depths err with it. The edges' error also passes into the formation energies of charged states, and of those with a shallow or localised carrier.", "Separate calculations, on this crystal or similar ones, suggest that, at a charge of −3, −4, −5 or −6, the vacancy may have a lower structure than this search found, in which an atom of another element has left its own site for the empty one. So the values that this is estimated to change most aren't given, and others may be off by some tenths of an eV. The other values and notes are for the structures that were found, which may persist behind a barrier that wasn't calculated."]}, "run_times": {"this_property": ["Our DFT code, r²SCAN single point, 14 runs: from 5 s (19 atoms, 54 k-points) to 99 s (75 atoms, 1 k-point, spin-polarised, charged cell) on 4 vCPUs (Intel Xeon), summing to 14 min.", "Our DFT code, HSE06 single point with band energies (19 atoms, 54 k-points, bands at 2 k-points): 58 s on 16 vCPUs (AMD EPYC).", "Our DFT code, r²SCAN single point with band energies, 2 runs (19 atoms, 100 k-points): 14 s (bands at 4 k-points) and 46 s (bands at 14 k-points) on 4 vCPUs (Intel Xeon).", "Our DFT code, r²SCAN DFPT Γ-point phonons, permittivity and Born charges with their ground state (19 atoms, 81 k-points, further k-points of its own for the field's response): 52 s on 16 vCPUs (AMD EPYC).", "pydefect, finite-size charge corrections, 118 runs: 2 to 5 s each on 4 vCPUs, summing to 4.5 min.", "Its runs, timed or not, include those on the perfect crystal, and any on an element, but not those behind its hull of competing phases."]}}